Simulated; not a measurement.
{"formula": "Ca4AgInN2", "space_group": "Amm2", "property": "relaxed structure and formation energy", "method": {"name": "r²SCAN", "program": "dft", "known_error": "On compounds other than oxides and halides in our tests, it missed measured formation enthalpies by 0.06 eV per atom and volumes by 1.6% on average. Its competing phases and elements may have used any of our builds. Put on one zero, their energies agreed within 0.13 meV per atom in nine of ten, but about one magnetic run in fifty ended in another state."}, "notes": ["A learned potential took the relaxation's first steps, and DFT finished it. No distortion of lower symmetry was looked for, except any that an order of spins or orbitals brings, so the crystal may be unstable against one.", "The hull is built from a list of measured and predicted phases of these elements, in the same method. Most of those were relaxed by a learned potential and then loosely by DFT, which in a few left the potential's cell as it was.", "In our tests the cohesive energies of 22 transition metals missed by 0.4 eV per atom on average, and a compound carries its elements' errors in proportion.", "The states at the Fermi level are averaged over about 0.1 eV.", "A label such as Ca1 counts that element's sites, in the structure's order.", "The formation energy is relative to fcc Ca, fcc Ag, tetragonal In and N₂ molecules.", "Our list of phases has no other structure of this formula, so none was compared."], "values": {"formation_energy_eV_per_atom": -0.749, "energy_above_hull_meV_per_atom": 31, "cohesive_energy_eV_per_atom": 3.65, "band_gap_eV": 0.0, "states_at_fermi_level_per_eV_per_atom": 0.24, "unenhanced_sommerfeld_coefficient_mJ_per_K2_per_mol_of_atoms": 0.57, "density_g_per_cm3": 4.0, "volume_Å3_per_atom": 21.34, "magnetic_order": "none", "dimensions_of_bonding": 3, "is_polar": true, "nearest_neighbours_Å": {"Ca–N": 2.37, "Ag–In": 2.79}, "neighbours": {"Ca1": "4 N (2 at 2.39 and 2 at 2.53 Å) [CaN₄, with angles of 95, 96 and 161°]", "Ca2": "2 N at 2.37 Å (96° apart), 1 Ca at 3.21 Å, 2 Ag at 3.37 Å and 4 In at 3.46 Å", "Ca3": "2 N at 2.37 Å (96° apart), 1 Ca at 3.24 Å, 2 In at 3.38 Å and 4 Ag at 3.47 Å", "Ca4": "4 N (2 at 2.42 and 2 at 2.52 Å), 7 Ca (1 at 3.24, 4 at 3.29 and 2 at 3.52 Å) and 1 In at 3.60 Å", "Ag": "2 In at 2.79 Å (127° apart), 6 Ca (2 at 3.37 and 4 at 3.47 Å) and 2 Ag at 3.52 Å", "In": "2 Ag at 2.79 Å (127° apart), 7 Ca (2 at 3.38, 4 at 3.46 and 1 at 3.60 Å) and 2 In at 3.52 Å", "N1 and N2": "6 Ca at 2.37 to 2.53 Å [NCa₆ octahedron, angles 83 to 96°]"}, "lowest_mixture_of_other_formulas": [{"formula": "Ca3N2", "space_group": "Ia-3", "share_of_atoms": 0.308, "formation_energy_eV_per_atom": -0.953, "structure_is_from": "the Materials Project"}, {"formula": "Ca2InN", "space_group": "Cmcm", "share_of_atoms": 0.306, "formation_energy_eV_per_atom": -0.838, "structure_is_from": "the Materials Project"}, {"formula": "Ca19In8N7", "space_group": "Fm-3m", "share_of_atoms": 0.207, "formation_energy_eV_per_atom": -0.843, "structure_is_from": "the Materials Project"}, {"formula": "Ca6Ag16N", "space_group": "Im-3m", "share_of_atoms": 0.18, "formation_energy_eV_per_atom": -0.31, "structure_is_from": "the Materials Project"}], "energy_above_that_mixture_meV_per_atom": 31}, "structure": {"cell": {"a": 4.987, "b": 3.515, "c": 19.474}, "sites": [["Ca", "2a", 0, 0, 0], ["Ca", "2a", 0, 0, 0.1649], ["Ca", "2b", 0.5, 0, 0.3972], ["Ca", "2b", 0.5, 0, 0.5637], ["Ag", "2a", 0, 0, 0.8126], ["In", "2b", 0.5, 0, 0.7487], ["N", "2a", 0, 0, 0.5833], ["N", "2b", 0.5, 0, 0.9785]], "relaxed_in": "r²SCAN", "before_relaxation": {"source": "a calculated one from the Open Quantum Materials Database", "space_group": "Amm2", "cell": {"a": 5.004, "b": 3.494, "c": 19.584}, "sites": [["Ca", "2a", 0, 0, 0], ["Ca", "2a", 0, 0, 0.1655], ["Ca", "2b", 0.5, 0, 0.3986], ["Ca", "2b", 0.5, 0, 0.5648], ["Ag", "2a", 0, 0, 0.8168], ["In", "2b", 0.5, 0, 0.749], ["N", "2a", 0, 0, 0.584], ["N", "2b", 0.5, 0, 0.9798]]}}, "notes_on_the_results": {"notes": ["Through their 4 N, Ca1 and Ca4 each share edges with 5 Ca, and corners with 10 Ca (Ca–N–Ca 93 to 179°). Through their 2 N, Ca2 and Ca3 each share an edge with 1 Ca, and corners with 8 Ca (Ca–N–Ca 96 to 179°). That count leaves out Ag and In.", "The relaxation ended with a net 0.09 μB in its cell of 8 atoms, which counts as only a trace, so the final run had no spin.", "It has no gap, as the valence and conduction bands overlap, by at least 0.61 eV."]}, "run_times": {"relaxation_and_ground_state": ["The learned potential PET-MAD, first guess at the structure, which DFT may not use (8 atoms): 13 s on 4 vCPUs (AMD EPYC).", "r²SCAN single point, 4 runs (8 atoms): from 13 s (200 k-points, light settings) to 21 s (200 k-points, spin-polarised, light settings) on 4 vCPUs (AMD EPYC), summing to 69 s.", "r²SCAN relaxation, 3 runs (8 atoms): from 15 s (560 k-points, 4 steps) to 30 s (288 k-points, spin-polarised, 5 steps) on 16 vCPUs (AMD EPYC), summing to 74 s.", "r²SCAN single point with band energies, 2 runs (8 atoms, 336 k-points): 11 s (bands at 239 k-points) and 27 s (bands at 761 k-points) on 16 vCPUs (AMD EPYC).", "r²SCAN single point with band energies, 2 runs (8 atoms, 336 k-points): 15 s (bands at 10 k-points) and 18 s (bands at 36 k-points) on 4 vCPUs (AMD EPYC).", "Together these used 38 vCPU-minutes."]}}